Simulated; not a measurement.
{"formula": "Y3Ag3TiS8", "space_group": "R-3m", "property": "band gap under pressure", "method": {"name": "r²SCAN, from cells of slightly less and more volume with the shape and atoms relaxed, at 0 K", "program": "dft", "known_error": "In our tests of r²SCAN on nine mostly stiff crystals without moments, the gap's dE/d ln V was on average 1.0 eV from the measured one and its dE/dP 7 meV per GPa, though a soft crystal's error per GPa can be many times that."}, "notes": ["The remaining notes are on the crystal's structure and ground state.", "r²SCAN puts Cu's and Ag's filled d levels too high, so such a compound's gap is typically 0.6 to 1.1 eV too narrow, and can close."], "values": {"gap_slope_with_pressure_meV_per_GPa": -38.7, "gap_slope_with_log_volume_eV": 2.35, "least_direct_gap_slope_with_log_volume_eV": 2.14, "hydrostatic_bulk_modulus_GPa": 60.7}, "structure": {"cell": {"a": 7.798, "c": 18.936}, "sites": [["Ag", "9d", 0.5, 0, 0.5], ["Y", "9e", 0.5, 0, 0], ["Ti", "3a", 0, 0, 0], ["S", "6c", 0, 0, 0.2527], ["S", "18h", 0.1522, 0.8478, 0.0742]], "relaxed_in": "r²SCAN", "starting_structure": "a calculated one from the Alexandria database"}, "ground_state": {"method": "r²SCAN", "program": "dft", "energy_above_hull_meV_per_atom": 65, "band_gap_eV": 0.9, "magnetic_order": "none"}, "notes_on_the_results": {"notes": ["With 2% less and more volume (steps of 0.02 in ln V), and the shape and atoms relaxed, the pressure changes by +1.28 and −1.15 GPa, which is a bulk modulus of 60.7 GPa. Each 1% of volume changes a by 0.22% and c by 0.57%.", "The r²SCAN gap changes by −50 meV when squeezed and by +44 meV when stretched, so dE/d ln V is 2.35 eV and dE/dP is −38.7 meV per GPa.", "The least direct gap changes by −43 meV when squeezed and by +43 meV when stretched, so its dE/d ln V is 2.14 eV and its dE/dP is −35.3 meV per GPa."]}, "run_times": {"this_property": ["r²SCAN relaxation in a fixed cell, 5 runs (15 atoms, 5×5×5 k-mesh): from 8 s (1 step) to 12 s (3 steps) on 16 vCPUs, summing to 50 s.", "r²SCAN single point with band energies, 3 runs (15 atoms, bands at 15 k-points): from 12 s (3×3×3 k-mesh) to 15 s (4×4×4 k-mesh) on 4 vCPUs (AMD EPYC), summing to 41 s.", "Together these used 16 vCPU-minutes."]}}